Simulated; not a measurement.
{"formula": "Ca4In2N", "space_group": "I4_1/amd", "property": "Bader charges", "method": {"name": "r²SCAN, with Bader's analysis of the density", "program": "our DFT code", "known_error": "In our tests on over 100 crystals, our DFT code's and VASP's mean charges of an element differed by 0.01 e in the median, and by about 0.3 e at most, in perchlorates, where our DFT code's match a calculation with all the electrons."}, "notes": ["A Bader charge is not an oxidation state: in a salt it's usually smaller, and in an alloy it also counts how the atoms share the space.", "Our own script averages the atoms' charges, and gives any maximum of the density on a bond between two like atoms of a non-metal or metalloid to those atoms.", "Electrons between the atoms, as in an electride, count as an atom's unless the density has a maximum there."], "structure": {"origin_choice": 2, "cell": {"a": 4.9, "c": 28.987}, "sites": [["Ca", "8e", 0, 0.25, 0.1242], ["Ca", "8e", 0, 0.25, 0.7939], ["In", "8e", 0, 0.25, 0.2847], ["N", "4a", 0, 0.75, 0.125]], "relaxed_in": "r²SCAN", "starting_structure": "a calculated one from the Materials Project"}, "values": {"mean_charges_e": {"Ca": 1.33, "In": -1.62, "N": -2.07}, "mean_basin_volumes_Å3": {"Ca": 15.3, "In": 46.1, "N": 20.5}}, "ground_state": {"method": "r²SCAN", "program": "our DFT code", "energy_above_hull_meV_per_atom": 0, "magnetic_order": "none"}, "run_times": {"this_property": ["Our DFT code, r²SCAN single point with Bader charges (14 atoms, 256 k-points): 28 s on 4 vCPUs (AMD EPYC)."]}}